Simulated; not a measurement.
{"material": "Zn(0001) on B-ended ReB₂(0001) (rhenium diboride structure)", "family": "metal films on borides", "design": {"metal": "Zn(0001)", "substrate": "ReB2(0001):B"}, "interface": "Zn(0001) on B-ended ReB₂(0001) (rhenium diboride structure)", "metal_structure": "hcp", "model": "A clean film on a clean face, at 0 K. It is strained to a common cell with at least six of its atoms to a layer, and never to a smaller one or a multiple of that, even where the two lattices match, so it usually meets the face at many different sites. The work of adhesion is the work to part them, or twice the metal's surface energy if that is less. The contact angle follows from it by the Young–Dupré equation.", "method": "r²SCAN+rVV10 with PAW at 450 eV, in the DFT code. The learned potential PET-MAD searched for the face's reconstruction and the film's placing, and DFT relaxed the lowest that it found, with the ceramic's lower half held and the film's outer layers rigid. There is no dipole correction. Each material's crystal and surface energy, and an insulator's band edges, were calculated once beforehand, and aren't among this design's timed runs.", "check_against_measurements": {"summary": "The work of adhesion was compared with published wetting, mostly read at second hand (Samsonov 1973, Passerone 2006 and 2007, and others). Nearly all is of liquid drops, whose works were divided by 0.78, the median ratio of the liquids' measured tensions to the calculated surface energies. On 18 pairs, changes were 1.21 J/m² off, against 1.36 for predicting none. All 18 were calculated to wet fully, though 13 were measured at over 90°, perhaps on oxidised faces. Each value is then twice the metal's surface energy, whatever the substrate. With one disputed pair, Cu on TiB₂, the method is no better than predicting no change. The height is unchecked. Those pairs are all on TiB₂, ZrB₂ and HfB₂, so the other borides are unchecked, as are films of Sb, Bi and compounds.", "properties": {"work of adhesion": {"bar": "missed, with an error in a change of 1.21 J/m² where at most 0.45 was allowed, and 55% of signs right where 80% were needed", "least_change_taken_as_resolved": "1.3 J/m²"}}}, "warnings": ["This face's ending names its highest atoms, or an ionic crystal's highest cation, which needn't make up its whole outer plane."], "work_of_adhesion_J_per_m2": 1.05, "work_to_part_J_per_m2": 1.05, "work_to_part_before_sides_relax_J_per_m2": 1.57, "work_to_part_by_PET_MAD_J_per_m2": 0.91, "given_back_as_sides_relax_J_per_m2": {"film": 0.5, "ceramic": 0.02}, "contact_angle_degrees": 36, "metal_surface_energy_J_per_m2": 0.58, "ceramic_surface_energy_mean_of_both_faces_J_per_m2": 4.27, "first_layer_above_highest_ceramic_atom_angstrom": 2.42, "first_layer_to_nearest_ceramic_atom": {"Zn–Re": {"least_angstrom": 3.94, "mean_angstrom": 4.32, "film_atoms": 9, "film_atoms_near_the_least": 6, "near_means_within_angstrom": 0.35}, "Zn–B": {"least_angstrom": 2.28, "mean_angstrom": 2.64, "film_atoms": 9, "film_atoms_near_the_least": 6, "near_means_within_angstrom": 0.35}}, "in_the_top_angstrom_of_a_cell_of_the_bare_face": "2 B", "area_angstrom2": 50.9, "film_principal_strains": [-0.0238, -0.0238], "angle_as_laid_between_film_shortest_in_plane_bond_and_face_shortest_repeat_degrees": 19.1, "k_mesh": [4, 4, 1], "crystals": ["ReB₂ is indexed in P63/mmc, with a = 2.897 Å, c = 7.457 Å, as DFT relaxed it. It started from the Crystallography Open Database's entry 2310090, which PET-MAD relaxed first."], "structure_relaxed_by_PET_MAD": {"cell_angstrom": [[1.449, -7.527, 0.0], [7.243, -2.509, 0.0], [0.0, 0.0, 33.937]], "elements": ["Re", "Re", "Re", "Re", "Re", "Re", "Re", "B", "B", "B", "B", "B", "B", "B", "B", "B", "B", "B", "B", "B", "B", "Re", "Re", "Re", "Re", "Re", "Re", "Re", "B", "B", "B", "B", "B", "B", "B", "B", "B", "B", "B", "B", "B", "B", "Re", "Re", "Re", "Re", "Re", "Re", "Re", "B", "B", "B", "B", "B", "B", "B", "B", "B", "B", "B", "B", "B", "B", "Re", "Re", "Re", "Re", "Re", "Re", "Re", "B", "B", "B", "B", "B", "B", "B", "B", "B", "B", "B", "B", "B", "B", "Zn", "Zn", "Zn", "Zn", "Zn", "Zn", "Zn", "Zn", "Zn", "Zn", "Zn", "Zn", "Zn", "Zn", "Zn", "Zn", "Zn", "Zn", "Zn", "Zn", "Zn", "Zn", "Zn", "Zn", "Zn", "Zn", "Zn", "Zn", "Zn", "Zn", "Zn", "Zn", "Zn", "Zn", "Zn", "Zn"], "positions_angstrom": [[5.794, -6.691, 5.5], [2.897, -6.691, 5.5], [4.346, -4.182, 5.5], [1.448, -4.182, 5.5], [2.897, -1.673, 5.5], [7.243, -4.182, 5.5], [7.243, -9.2, 5.5], [4.346, -5.854, 6.897], [1.449, -5.854, 6.897], [2.897, -3.345, 6.897], [7.243, -5.854, 6.897], [1.449, -0.836, 6.897], [5.794, -3.345, 6.897], [5.794, -8.364, 6.897], [5.794, -6.691, 7.626], [2.897, -6.691, 7.626], [4.346, -4.182, 7.626], [1.448, -4.182, 7.626], [2.897, -1.673, 7.626], [7.243, -4.182, 7.626], [7.243, -9.2, 7.626], [4.346, -5.854, 9.138], [1.449, -5.854, 9.138], [2.897, -3.345, 9.138], [7.243, -5.854, 9.138], [1.449, -0.836, 9.138], [5.794, -3.345, 9.138], [5.794, -8.364, 9.138], [5.794, -6.691, 10.646], [2.897, -6.691, 10.646], [4.346, -4.182, 10.646], [1.449, -4.182, 10.646], [2.897, -1.673, 10.646], [7.243, -4.182, 10.646], [7.243, -9.2, 10.646], [4.346, -5.854, 11.371], [1.449, -5.854, 11.371], [2.897, -3.345, 11.371], [7.243, -5.854, 11.371], [1.449, -0.836, 11.371], [5.794, -3.345, 11.371], [5.794, -8.364, 11.371], [5.796, -6.692, 12.889], [2.899, -6.692, 12.889], [4.347, -4.182, 12.889], [1.45, -4.182, 12.888], [2.898, -1.673, 12.889], [7.245, -4.183, 12.889], [7.245, -9.201, 12.888], [4.346, -5.856, 14.39], [1.448, -5.855, 14.386], [2.897, -3.346, 14.388], [7.244, -5.857, 14.39], [1.448, -0.838, 14.39], [5.795, -3.347, 14.389], [5.796, -8.365, 14.386], [5.798, -6.696, 15.094], [2.894, -6.692, 15.092], [4.347, -4.182, 15.093], [1.449, -4.185, 15.094], [2.9, -1.674, 15.093], [7.245, -4.186, 15.091], [7.244, -9.201, 15.091], [4.348, -5.86, 16.605], [1.444, -5.847, 16.598], [2.898, -3.344, 16.602], [7.239, -5.863, 16.607], [1.448, -0.834, 16.607], [5.799, -3.346, 16.604], [5.802, -8.374, 16.599], [4.35, -7.523, 18.29], [1.443, -7.532, 18.33], [2.906, -5.025, 18.278], [7.249, -7.533, 18.341], [1.451, -2.512, 18.337], [5.791, -5.022, 18.27], [4.341, -2.514, 18.292], [2.897, -6.698, 18.235], [7.238, -9.207, 18.255], [1.454, -4.192, 18.243], [5.803, -6.689, 18.259], [7.252, -4.18, 18.206], [4.346, -4.186, 18.24], [2.888, -1.672, 18.2], [8.434, -8.88, 21.476], [5.904, -7.892, 21.455], [10.782, -9.494, 20.384], [7.977, -6.584, 20.378], [5.515, -5.431, 20.522], [10.387, -7.06, 21.188], [8.855, -11.277, 20.472], [6.497, -10.256, 20.426], [11.308, -12.14, 20.397], [10.003, -8.535, 23.631], [7.572, -7.632, 23.702], [5.149, -6.811, 23.755], [9.442, -5.909, 23.617], [7.077, -5.229, 22.77], [4.694, -4.312, 23.324], [10.513, -10.975, 22.735], [8.114, -10.298, 23.737], [5.619, -9.358, 23.696], [8.559, -8.799, 26.067], [6.144, -7.963, 26.067], [10.973, -9.636, 26.067], [8.076, -6.29, 26.067], [5.662, -5.454, 26.067], [10.49, -7.126, 26.067], [9.042, -11.308, 26.067], [6.627, -10.472, 26.067], [11.456, -12.145, 26.067], [10.008, -8.52, 28.437], [7.593, -7.684, 28.437], [5.179, -6.848, 28.437], [9.525, -6.011, 28.437], [7.11, -5.175, 28.437], [4.696, -4.339, 28.437], [10.49, -11.03, 28.437], [8.076, -10.193, 28.437], [5.662, -9.357, 28.437]]}, "structure_relaxed_by_DFT": {"cell_angstrom": [[1.449, -7.527, 0.0], [7.243, -2.509, 0.0], [0.0, 0.0, 33.937]], "elements": ["Re", "Re", "Re", "Re", "Re", "Re", "Re", "B", "B", "B", "B", "B", "B", "B", "B", "B", "B", "B", "B", "B", "B", "Re", "Re", "Re", "Re", "Re", "Re", "Re", "B", "B", "B", "B", "B", "B", "B", "B", "B", "B", "B", "B", "B", "B", "Re", "Re", "Re", "Re", "Re", "Re", "Re", "B", "B", "B", "B", "B", "B", "B", "B", "B", "B", "B", "B", "B", "B", "Re", "Re", "Re", "Re", "Re", "Re", "Re", "B", "B", "B", "B", "B", "B", "B", "B", "B", "B", "B", "B", "B", "B", "Zn", "Zn", "Zn", "Zn", "Zn", "Zn", "Zn", "Zn", "Zn", "Zn", "Zn", "Zn", "Zn", "Zn", "Zn", "Zn", "Zn", "Zn", "Zn", "Zn", "Zn", "Zn", "Zn", "Zn", "Zn", "Zn", "Zn", "Zn", "Zn", "Zn", "Zn", "Zn", "Zn", "Zn", "Zn", "Zn"], "positions_angstrom": [[5.794, -6.691, 5.5], [2.897, -6.691, 5.5], [4.346, -4.182, 5.5], [1.448, -4.182, 5.5], [2.897, -1.673, 5.5], [7.243, -4.182, 5.5], [7.243, -9.2, 5.5], [4.346, -5.854, 6.897], [1.449, -5.854, 6.897], [2.897, -3.345, 6.897], [7.243, -5.854, 6.897], [1.449, -0.836, 6.897], [5.794, -3.345, 6.897], [5.794, -8.364, 6.897], [5.794, -6.691, 7.626], [2.897, -6.691, 7.626], [4.346, -4.182, 7.626], [1.448, -4.182, 7.626], [2.897, -1.673, 7.626], [7.243, -4.182, 7.626], [7.243, -9.2, 7.626], [4.346, -5.854, 9.138], [1.449, -5.854, 9.138], [2.897, -3.345, 9.138], [7.243, -5.854, 9.138], [1.449, -0.836, 9.138], [5.794, -3.345, 9.138], [5.794, -8.364, 9.138], [5.794, -6.691, 10.646], [2.897, -6.691, 10.646], [4.346, -4.182, 10.646], [1.449, -4.182, 10.646], [2.897, -1.673, 10.646], [7.243, -4.182, 10.646], [7.243, -9.2, 10.646], [4.346, -5.854, 11.371], [1.449, -5.854, 11.371], [2.897, -3.345, 11.371], [7.243, -5.854, 11.371], [1.449, -0.836, 11.371], [5.794, -3.345, 11.371], [5.794, -8.364, 11.371], [5.797, -6.691, 12.869], [2.899, -6.692, 12.869], [4.349, -4.181, 12.869], [1.451, -4.181, 12.869], [2.898, -1.673, 12.869], [7.246, -4.182, 12.868], [7.244, -9.2, 12.869], [4.35, -5.854, 14.376], [1.452, -5.854, 14.378], [2.901, -3.345, 14.377], [7.247, -5.854, 14.377], [1.451, -0.836, 14.376], [5.799, -3.345, 14.376], [5.799, -8.363, 14.38], [5.804, -6.695, 15.073], [2.898, -6.691, 15.07], [4.351, -4.178, 15.072], [1.453, -4.182, 15.072], [2.904, -1.671, 15.07], [7.248, -4.182, 15.07], [7.246, -9.2, 15.07], [4.352, -5.856, 16.582], [1.445, -5.845, 16.582], [2.902, -3.344, 16.583], [7.239, -5.859, 16.584], [1.459, -0.831, 16.583], [5.809, -3.342, 16.584], [5.807, -8.373, 16.586], [4.351, -7.52, 18.252], [1.454, -7.527, 18.286], [2.911, -5.014, 18.201], [7.25, -7.526, 18.299], [1.454, -2.505, 18.339], [5.794, -5.021, 18.229], [4.353, -2.511, 18.309], [2.905, -6.689, 18.213], [7.248, -9.206, 18.213], [1.453, -4.178, 18.194], [5.806, -6.686, 18.225], [7.257, -4.174, 18.168], [4.351, -4.179, 18.206], [2.896, -1.675, 18.165], [8.488, -8.814, 21.453], [5.983, -7.877, 21.433], [10.839, -9.503, 20.411], [8.062, -6.518, 20.381], [5.565, -5.414, 20.498], [10.443, -7.06, 21.188], [8.89, -11.259, 20.453], [6.519, -10.28, 20.545], [11.378, -12.078, 20.431], [9.961, -8.531, 23.635], [7.526, -7.643, 23.685], [5.101, -6.833, 23.694], [9.386, -5.92, 23.584], [7.019, -5.231, 22.754], [4.645, -4.33, 23.505], [10.457, -10.971, 22.729], [8.057, -10.284, 23.646], [5.565, -9.367, 23.65], [8.521, -8.808, 25.989], [6.106, -7.971, 25.989], [10.935, -9.644, 25.989], [8.038, -6.299, 25.989], [5.624, -5.462, 25.989], [10.452, -7.135, 25.989], [9.004, -11.317, 25.989], [6.589, -10.48, 25.989], [11.418, -12.153, 25.989], [9.969, -8.529, 28.359], [7.555, -7.692, 28.359], [5.141, -6.856, 28.359], [9.486, -6.02, 28.359], [7.072, -5.183, 28.359], [4.658, -4.347, 28.359], [10.452, -11.038, 28.359], [8.038, -10.202, 28.359], [5.623, -9.365, 28.359]]}, "run_times": ["search of a film's placings with PET-MAD (120 atoms): 123 s on 16 vCPUs (AMD EPYC).", "r²SCAN+rVV10 relaxation of a slab, 5 runs (36 to 120 atoms): 59 to 364 s each on 16 vCPUs (AMD EPYC, Intel Xeon)."]}